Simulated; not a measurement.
{"formula": "Pd12Pt3Ag", "space_group": "P4/mmm", "property": "orbital make-up of the electronic states", "method": {"name": "r²SCAN, with Löwdin's projections of the states", "program": "our DFT code", "known_error": "In our tests on 61 crystals, our DFT code and VASP agreed within 0.05 eV on a centre and 1 point on a share nine times in ten, but another choice of orbitals often changes a share by 10 to 60% of itself, and typically moves a centre by 0.1 eV, or by 0.3 for an early metal's d and 0.7 for a metal's p."}, "notes": ["Our DFT code projects the states on free atoms' orbitals, made orthogonal by Löwdin's method, and our own script averages over energy, so counts and shares are approximate.", "A shell's centre is the mean energy of the middle 80% of its filled states, over all its element's atoms, and its marks are the means around their 10% and 90% points. Its count includes its share of the bonds, so a formally empty shell has one too.", "Energies are from the Fermi level, and states are counted down to −12 eV. A shell may have gaps between its marks, so its centre is a mean and needn't be a level. Weight in a distant band can pull a mark far out, and the centre too.", "Densities of states are of both spins, and are converged to about 5%, except beside narrow peaks and in dips. Those at the Fermi level are averaged over about 0.1 eV, so beside a steep edge they take in its tail.", "The rest of the states lies in shells that aren't named, such as most elements' outer s, or in no orbital, as between the atoms. Most metals' empty p shells aren't projected on, so their neighbours' counts and shares take in part of that weight.", "These states are calculated without spin–orbit coupling, which would split Pt 5d.", "The remaining notes are on the crystal's structure and ground state.", "The magnetic orders were compared without spin–orbit coupling, which is strong on Pt, and can change which is lowest."], "caution": "The crystal's structure or ground state is in some doubt; see the notes after the results.", "structure": {"cell": {"a": 3.923, "c": 15.728}, "sites": [["Pd", "1a", 0, 0, 0], ["Pd", "1b", 0, 0, 0.5], ["Pd", "2g", 0, 0, 0.2488], ["Pd", "4i", 0, 0.5, 0.1245], ["Pd", "4i", 0, 0.5, 0.3725], ["Pt", "1c", 0.5, 0.5, 0], ["Pt", "2h", 0.5, 0.5, 0.2478], ["Ag", "1d", 0.5, 0.5, 0.5]], "relaxed_in": "r²SCAN", "starting_structure": "a calculated one from the Alexandria database"}, "values": {"filled_shells": {"Pd 4d": {"electrons_per_atom": 9.3, "centre_eV": -2.59, "lower_mark_eV": -4.9, "upper_mark_eV": -0.5}, "Pt 5d": {"electrons_per_atom": 8.9, "centre_eV": -2.98, "lower_mark_eV": -5.1, "upper_mark_eV": -0.5}, "Ag 4d": {"electrons_per_atom": 9.8, "centre_eV": -4.22, "lower_mark_eV": -5.3, "upper_mark_eV": -1.9}}, "states_at_the_fermi_level_per_eV_per_atom": 1.31, "mean_states_per_eV_per_atom_in_ranges_from_the_fermi_level": {"−1.5 to 0 eV": 1.69, "−0.3 to 0 eV": 1.59, "0 to 0.3 eV": 1.11, "0 to 1.5 eV": 0.46}, "shares_at_the_fermi_level_percent": {"Pd 4d": 72, "Pt 5d": 21, "Ag 4d": 1, "the rest": 5}, "states_at_the_fermi_level_per_eV_per_atom_of_its_element": {"Pd 4d": 1.27, "Pt 5d": 1.5, "Ag 4d": 0.13}}, "ground_state": {"method": "r²SCAN", "program": "our DFT code", "energy_above_hull_meV_per_atom": 13, "magnetic_order": "ferromagnetic", "kind_of_order_is_decided_in_this_method": false}, "notes_on_the_results": {"notes": ["Within 1.5 eV of the Fermi level the density of states, per eV and atom and averaged over about 0.1 eV, is highest (1.97) at −0.35 eV. Within 1.5 eV of the Fermi level it is lowest (0.22) at +1.00 eV.", "The remaining notes are on the crystal's structure and ground state.", "The magnetic order is undecided, since the lowest states are too close to rank with confidence. DFT often gives a metal weak moments that the real one lacks, so this one's may not be real.", "Spin–orbit coupling takes the ground state's largest spin moment from 0.44 to 0.30 μB."]}, "run_times": {"this_property": ["Our DFT code, r²SCAN single point with density of states (16 atoms, 243 k-points, 1,445-point k-mesh for the density of states, spin-polarised): 2.6 min on 16 vCPUs (Intel Xeon)."]}}